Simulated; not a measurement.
{"formula": "La2Y3Pd2", "space_group": "C2/m", "property": "electric field gradients and quadrupole couplings", "method": {"name": "r²SCAN", "program": "our DFT code", "known_error": "In our tests on 74 crystals, none a known magnet or with a U, 83 quadrupole couplings lay typically 10% from the measured ones, but small ones can be far off, and in four salts with nearly degenerate d orbitals Fe's Mössbauer splittings were mostly 1.6 to 3 times too large."}, "notes": ["The gradients are for atoms at rest. Vzz is the tensor's principal value of largest size. A coupling is the size of eQVzz/h, for the isotope's tabulated quadrupole moment Q (Stone, IAEA, INDC(NDS)-0833, 2021). A site's number counts its element's sites in the structure's order.", "The gradient at Pd is what is left of large parts that cancel. In our repeats of gradients over 0.3 × 10²¹ V/m² that passed our other checks, our DFT code's and VASP's sizes differed by over a quarter at 3 of 36 sites of Pd and 12 of 55 of Pt.", "The gradients are those of the magnetic state, whose order, uneven filling of the orbitals or slight distortion can give a site a gradient or an asymmetry that the structure's symmetry forbids. Where it makes a site's atoms differ, the largest is given. An NQR line leaves out the hyperfine field of that order, which would split it.", "The remaining notes are on the crystal's structure and ground state.", "r²SCAN can give a metal moments that are too large, or that the real one lacks, and can choose the wrong order."], "caution": "Some of these results are doubtful; see the notes after them.", "structure": {"cell": {"a": 12.805, "b": 3.789, "c": 9.329, "beta": 117.73}, "sites": [["La", "4i", 0.3384, 0, 0.1875], ["Y", "2a", 0, 0, 0], ["Y", "4i", 0.1161, 0, 0.4376], ["Pd", "4i", 0.3358, 0, 0.76]], "relaxed_in": "r²SCAN", "starting_structure": "a calculated one from the Alexandria database"}, "values": {"sites": {"La": {"Vzz_1e21_V_per_m2": -10.7, "asymmetry": 0.47, "Vzz_axis": "at 38° to its shortest bond (to Pd)", "isotope": "139La", "quadrupole_coupling_size_MHz": 53.4, "highest_NQR_line_MHz": 11.2}, "Y1": {"Vzz_1e21_V_per_m2": 5.43, "asymmetry": 0.42}, "Y2": {"Vzz_1e21_V_per_m2": -2.44, "asymmetry": 0.35}, "Pd": {"Vzz_1e21_V_per_m2": 7.09, "asymmetry": 0.84, "isotope": "105Pd", "quadrupole_coupling_size_MHz": 113, "highest_NQR_line_MHz": 30.7}}}, "ground_state": {"method": "r²SCAN", "program": "our DFT code", "energy_above_hull_meV_per_atom": 17, "magnetic_order": "ferromagnetic"}, "notes_on_the_results": {"notes": ["At Y1, Y2 and Pd, a coarser mesh of k-points may change the gradient by up to a quarter, or by 0.04 × 10²¹ V/m² where it is small.", "Where the asymmetry is near 1, Vzz's sign and axis say little."]}, "run_times": {"this_property": ["Our DFT code, r²SCAN single point with electric field gradients, 2 runs (7 atoms, spin-polarised): 76 s (960 k-points) and 2.3 min (2,100 k-points) on 16 vCPUs (AMD EPYC)."]}}